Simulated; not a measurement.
{"formula": "La8SnSb3Te4", "space_group": "R-3m", "property": "Bader charges", "method": {"name": "r²SCAN+rVV10, with Bader's analysis of the density", "program": "our DFT code", "known_error": "In our tests on over 100 crystals, our DFT code's and VASP's mean charges of an element differed by 0.01 e in the median, and by about 0.3 e at most, in perchlorates, where our DFT code's match a calculation with all the electrons."}, "notes": ["A Bader charge is not an oxidation state: in a salt it's usually smaller, and in an alloy it also counts how the atoms share the space.", "Our own script averages the atoms' charges, and gives any maximum of the density on a bond between two like atoms of a non-metal or metalloid to those atoms.", "Electrons between the atoms, as in an electride, count as an atom's unless the density has a maximum there.", "The values leave out spin–orbit coupling."], "values": {"mean_charges_e": {"La": 1.55, "Sn": -1.81, "Sb": -1.7, "Te": -1.38}, "mean_basin_volumes_Å3": {"La": 24.8, "Sn": 44.5, "Sb": 44.3, "Te": 44.1}}, "structure": {"cell": {"a": 9.211, "c": 22.541}, "sites": [["La", "6c", 0, 0, 0.253], ["La", "18h", 0.1656, 0.8344, 0.0802], ["Sn", "3a", 0, 0, 0], ["Sb", "9e", 0.5, 0, 0], ["Te", "3b", 0, 0, 0.5], ["Te", "9d", 0.5, 0, 0.5]], "relaxed_in": "r²SCAN+rVV10", "starting_structure": "a calculated one from the Alexandria database"}, "ground_state": {"method": "r²SCAN+rVV10", "program": "our DFT code", "energy_above_hull_meV_per_atom": 2, "magnetic_order": "none"}, "run_times": {"this_property": ["Our DFT code, r²SCAN+rVV10 single point with Bader charges (16 atoms, 432 k-points): 46 s on 16 vCPUs (Intel Xeon)."]}}